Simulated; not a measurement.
{"formula": "SrRhAuGa2", "space_group": "P4/nmm", "property": "plasma frequency and Fermi velocity", "method": {"name": "r²SCAN", "program": "The DFT code and BoltzTraP2 26.3.1", "known_error": "In our tests on 28 metals, its plasma frequencies missed the measured ones by 13% in the median and were mostly too high, most of all in the magnets Fe and FeSn, at 1.7 and 2.6 times the measured."}, "notes": ["BoltzTraP2 interpolated the bands from 252 irreducible k-points. The sums over the Fermi surface are at 300 K, without spin–orbit coupling. The plasma frequency is Drude's, unscreened. All electrons are taken to have one mean free path λ, which isn't calculated. Correlations that make electrons heavier are left out."], "values": {"plasma_frequency_eV": 4.47, "rms_fermi_velocity_1e5_m_per_s": 6.07, "resistivity_times_mean_free_path_1e-16_ohm_m2": 15.9, "lowest_plasma_frequency_eV": 3.91, "highest_plasma_frequency_eV": 4.73, "resistivity_times_mean_free_path_along_best_axis_1e-16_ohm_m2": 14.2, "resistivity_times_mean_free_path_along_worst_axis_1e-16_ohm_m2": 20.5}, "structure": {"origin_choice": 2, "cell": {"a": 4.376, "c": 10.542}, "sites": [["Sr", "2c", 0.25, 0.25, 0.2346], ["Rh", "2a", 0.75, 0.25, 0], ["Au", "2c", 0.25, 0.25, 0.6395], ["Ga", "2b", 0.75, 0.25, 0.5], ["Ga", "2c", 0.25, 0.25, 0.8912]], "relaxed_in": "r²SCAN", "starting_structure": "a calculated one from the Open Quantum Materials Database"}, "ground_state": {"method": "r²SCAN", "program": "dft", "energy_above_hull_meV_per_atom": 15, "magnetic_order": "none"}, "notes_on_the_results": {"notes": ["The plasma frequency is 4.73 eV in the ab plane and 3.91 along c, with a root mean square of 4.47. On their own k-mesh, these sums have 0.42 states per eV and atom at the Fermi level.", "The resistivity times λ is 14.2 × 10⁻¹⁶ Ω m² in the ab plane and 20.5 along c, with a harmonic mean of 15.9."]}, "run_times": {"this_property": ["r²SCAN single point with band energies (10 atoms, 256 k-points, bands at 50 k-points): 13 s on 4 vCPUs (AMD EPYC).", "r²SCAN single point with band energies, 4 runs (10 atoms, 256 k-points): from 11 s (bands at 115 k-points) to 18 s (bands at 320 k-points) on 16 vCPUs (AMD EPYC), summing to 58 s.", "BoltzTraP2, band interpolation and Boltzmann transport, 3 runs (10 atoms, 7 bands): from 6 s (50 irreducible k-points) to 7 s (115 irreducible k-points) on 4 vCPUs (AMD EPYC), summing to 19 s.", "Together these used 18 vCPU-minutes."]}}